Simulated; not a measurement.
{"formula": "YZrFe10", "space_group": "Pmmm", "property": "relaxed structure and formation energy", "method": {"name": "r²SCAN", "program": "dft", "known_error": "On magnetic metals in our tests, it missed measured formation enthalpies by 0.08 eV per atom and volumes by 2% on average. Its competing phases and elements may have used any of our builds. Put on one zero, their energies agreed within 0.13 meV per atom in nine of ten, but about one magnetic run in fifty ended in another state."}, "notes": ["A learned potential took the relaxation's first steps, and DFT finished it. No distortion of lower symmetry was looked for, except any that an order of spins or orbitals brings, so the crystal may be unstable against one.", "The hull is built from a list of measured and predicted phases of these elements, in the same method. Most of those were relaxed by a learned potential and then loosely by DFT, which in a few left the potential's cell as it was.", "In our tests the cohesive energies of 22 transition metals missed by 0.4 eV per atom on average, and a compound carries its elements' errors in proportion.", "The states at the Fermi level are averaged over about 0.1 eV.", "A label such as Fe1 counts that element's sites, in the structure's order.", "The formation energy is relative to hcp Y (ferromagnetic in r²SCAN, unlike the real metal; the moments lower that metal by about 40 meV per Y atom), ω-Zr (lower in r²SCAN than its usual form) and ferromagnetic bcc Fe.", "Our list of phases has no other structure of this formula, so none was compared.", "r²SCAN puts the magnetic metals Cr, Fe and Co too low in energy beside many of their compounds, so one that has been made can seem unstable, most of all where that element is among its competing phases. In our tests, the formation energies of CoSb, Co₂P, Zr₂Co, HfCo₂, FeGe, FeSi and Cr₃Si lay about 0.1 to 0.2 eV per atom above measured ones, but those of Pt's alloys with Cr or Fe (CrPt₃, FePt, FePt₃ and Fe₃Pt) lay about as far below.", "r²SCAN can give a metal moments that are too large, or that the real one lacks, and can choose the wrong order."], "structure": {"cell": {"a": 3.971, "b": 4.994, "c": 8.711}, "sites": [["Y", "1a", 0, 0, 0], ["Zr", "1g", 0, 0.5, 0.5], ["Fe", "1d", 0.5, 0, 0.5], ["Fe", "1f", 0.5, 0.5, 0], ["Fe", "2q", 0, 0, 0.3382], ["Fe", "2r", 0, 0.5, 0.1756], ["Fe", "4v", 0.5, 0.2522, 0.2557]], "relaxed_in": "r²SCAN", "before_relaxation": {"source": "a calculated one, made by putting other elements into a structure from the Materials Project or the Crystallography Open Database and relaxing it with the learned potential PET-OMat", "space_group": "Pmmm", "cell": {"a": 3.949, "b": 4.915, "c": 8.518}, "sites": [["Y", "1a", 0, 0, 0], ["Zr", "1g", 0, 0.5, 0.5], ["Fe", "1d", 0.5, 0, 0.5], ["Fe", "1f", 0.5, 0.5, 0], ["Fe", "2q", 0, 0, 0.3389], ["Fe", "2r", 0, 0.5, 0.1735], ["Fe", "4v", 0.5, 0.2522, 0.2549]]}}, "values": {"formation_energy_eV_per_atom": -0.005, "energy_above_hull_meV_per_atom": 59, "cohesive_energy_eV_per_atom": 4.71, "band_gap_eV": 0.0, "states_at_fermi_level_per_eV_per_atom": 0.57, "unenhanced_sommerfeld_coefficient_mJ_per_K2_per_mol_of_atoms": 1.34, "density_g_per_cm3": 7.1, "volume_Å3_per_atom": 14.4, "magnetic_order": "ferrimagnetic", "kind_of_order_is_decided_in_this_method": true, "net_moment_μB_per_formula_unit": 23.44, "dimensions_of_bonding": 3, "is_polar": false, "nearest_neighbours_Å": {"Fe–Fe": 2.43, "Zr–Fe": 2.83, "Y–Fe": 2.93}, "neighbours": {"Y": "18 Fe at 2.93 to 3.24 Å", "Zr": "18 Fe at 2.83 to 3.19 Å", "Fe1": "8 Fe (4 at 2.43 and 4 at 2.47 Å) and 4 Zr at 3.19 Å [icosahedron]", "Fe2": "8 Fe (4 at 2.51 and 4 at 2.55 Å) and 4 Y at 3.19 Å [icosahedron]", "Fe3": "9 Fe (6 at 2.43 to 2.46 and 3 at 2.82 to 2.87 Å), 2 Zr at 2.87 Å and 1 Y at 2.95 Å", "Fe4": "9 Fe (6 at 2.44 to 2.51 and 3 at 2.87 to 3.06 Å), 1 Zr at 2.83 Å and 2 Y at 2.93 Å", "Fe5": "8 Fe at 2.44 to 2.55 Å, 2 Zr at 3.16 Å and 2 Y at 3.24 Å [icosahedron]"}, "shortest_distances_of_other_pairs_Å": {"Y–Y": 3.97, "Zr–Zr": 3.97}, "lowest_mixture_of_other_formulas": [{"formula": "ZrFe5", "space_group": "F-43m", "share_of_atoms": 0.5, "formation_energy_eV_per_atom": -0.113, "structure_is_by_analogy": true}, {"formula": "Y6Fe23", "space_group": "Fm-3m", "share_of_atoms": 0.403, "formation_energy_eV_per_atom": -0.017, "structure_is_from": "the Materials Project"}, {"formula": "Fe", "share_of_atoms": 0.097}], "energy_above_that_mixture_meV_per_atom": 59}, "run_times": {"relaxation_and_ground_state": ["r²SCAN single point (12 atoms, 60 k-points, spin-polarised): 35 s on 4 vCPUs (Intel Xeon).", "r²SCAN single point, 2 runs (spin-polarised, light settings): 49 s (12 atoms, 252 k-points) and 20 min (24 atoms, 144 k-points) on 16 vCPUs.", "r²SCAN relaxation, 4 runs (12 atoms, spin-polarised): from 19 s (210 k-points, 7 steps) to 30 s (210 k-points, 6 steps) on 16 vCPUs, summing to 96 s.", "r²SCAN single point (12 atoms, 252 k-points, light settings): 18 s on 4 vCPUs (Intel Xeon).", "r²SCAN single point, 36 runs (spin-polarised): from 7 s (12 atoms, 252 k-points, light settings) to 4.0 min (24 atoms, 144 k-points, light settings) on 16 vCPUs, summing to 21 min.", "r²SCAN single point with band energies (12 atoms, 504 k-points, bands at 236 k-points, spin-polarised): 27 s on 16 vCPUs (AMD EPYC).", "Together these used 12 vCPU-hours."]}}